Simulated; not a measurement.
{"fragment": "CH3C(CH3)N", "formula": "C3H6N", "face": "Cu(111)", "about": "Part of a network of reactions for the thermal atomic layer deposition of Cu on itself. The slab was cut from the crystal at rev-vdW-DF2's lattice (a = 3.608 Å), and is 6.2 Å thick, with its lowest 50% of atoms held. In rev-vdW-DF2's tests of this slab with Cl, CO and an adatom, a finer k-mesh than the energies' moved an energy of adsorption by up to 0.02 eV (1.4%), a wider cell (where the site was the same) by 0.03 eV (2.2%), and more held layers by 0.04 eV (3.0%), where the percentages are of those energies' mean size.", "method": "Plane-wave PAW DFT. rev-vdW-DF2 made the structures and vibrations, from starts that learned potentials proposed, and r²SCAN+rVV10, optB88-vdW and RPBE are single points on those structures. optB88-vdW is close kin to rev-vdW-DF2, so their agreement shows little, and RPBE has no dispersion, so it binds large fragments too weakly. A star marks what is adsorbed. Each fragment is alone in its cell on a clean face, where a film that grows is crowded and rough. Energies are electronic, with no zero-point energy unless they say so. The slab is Cu64, with its lowest 32 atoms held, in a cell of 0.90 nm² by 22.5 Å, with a dipole correction. Its k-mesh is 2×2 shifted for structures and 4×4 shifted for energies, which are extrapolated from a Gaussian smearing of 0.2 eV. Each energy had a search for lower electronic states. rev-vdW-DF2's also tested for a magnet, and the other methods have spin only where it found one. Free molecules and solids were relaxed in rev-vdW-DF2 too, in cells and meshes of their own, and each method has one cutoff for them and the slab. Atoms count as bonded within 1.22 times the sum of their covalent radii plus 0.1 Å, and hollows of different stacking aren't told apart. Wavenumbers are with the slab held still, so by the reduced mass the stretch of a bond to one of its atoms is too low, by up to about half where that atom is much the lighter.", "search": "The learned potential PET-MAD relaxed 112 starts, which were made by docking it at random sites. It then tried 64 changes to the lowest. Another learned potential relaxed 144 more starts. DFT relaxed 3 of the proposed structures.", "known_errors": ["Against 9 binding energies of H, O and small molecules on Ru, Rh and Ir, derived from measurements, the mean absolute error was 0.33 eV (29% of the mean size) in rev-vdW-DF2, 0.49 (43%) in r²SCAN+rVV10, 0.33 (29%) in optB88-vdW and 0.29 (25%) in RPBE. In rev-vdW-DF2, all of them were too strong. RPBE's error is mostly that of NH₃ and two alkanes, which it binds too weakly or not at all. In rev-vdW-DF2, 7 differences between them of over 0.2 eV (0.61 on average) were 25% off, and 100% had the right sign. So rev-vdW-DF2 missed our pass mark (0.2 eV and 25%, with differences under 50% off and 85% right in sign). Trends between faces are barely tested. No measured case had a halogen, a precursor or a large ligand, or was on Mo or a compound.", "A random 75 early fragments were searched again, about three times as hard and from another seed. In rev-vdW-DF2 that found a state over 0.1 eV lower (3% of a mean formation energy) in 6 of them, by at most 0.8 eV. The larger ones among them had had about 50 to 65 starts on PET-MAD, where later ones have 112."], "formation_energy_eV": {"reaction": "3 CH4(g) + NH3(g) → CH3C(CH3)N* + 4.5 H2(g)", "rev-vdW-DF2": 2.56, "r²SCAN+rVV10": 2.69, "optB88-vdW": 2.47, "RPBE": 3.83, "range": "1.36 eV, 47% of their mean size (0.22 eV without RPBE)", "signs": "agree"}, "in_rev-vdW-DF2": {"bonded": "N to 3 Cu", "bonds_to_the_slab_Å": {"N10–Cu(s)": [1.94, 1.94, 2.12]}, "own_bonds_Å": {"C1–C5": 1.5, "C5–C6": 1.5, "C5–N10": 1.29}, "bader_charge_e": -0.44, "bader_charges_e": {"C1": 0.01, "C5": 0.66, "C6": 0.01, "N10": -1.24}, "work_function_eV": {"clean": 5.02, "with_it": 4.0}, "d_band_centre_of_the_bonded_atoms_when_clean_eV": -2.44, "largest_move_of_a_slab_atom_Å": 0.11, "wavenumbers_cm-1": "33 58 73 82 102 207 212 242 421 450 597 818 888 911 1048 1053 1201 1335 1341 1401 1407 1414 1422 1552 2919 2924 2976 2979 3015 3023", "poses_and_their_eV_above_it_on_the_structures_mesh": [["N to 3 Cu", 0.0], ["N to 3 Cu", 0.05]], "structure_Å": "C1 0.00 0.00 3.35; H2 0.85 -0.31 3.99; H3 0.35 0.79 2.67; H4 -0.78 0.40 4.02; C5 -0.51 -1.19 2.58; C6 -1.31 -2.20 3.36; H7 -0.74 -2.54 4.24; H8 -1.56 -3.06 2.73; H9 -2.24 -1.74 3.73; N10 -0.24 -1.34 1.33; Cu(s) 0.94 -0.45 0.07; Cu(s) -0.42 -2.81 0.07; Cu(s) -1.70 -0.50 0.04"}, "run_times": ["a search for a fragment's poses with the learned potential PET-MAD (74 atoms): 951 s on 16 vCPUs (Intel Xeon).", "relaxations with a learned potential, and not DFT (74 atoms): 31 s on one shared H100.", "rev-vdW-DF2 relaxation of a slab, 4 runs (64 to 74 atoms): 33 to 221 s each on 16 vCPUs (AMD EPYC, Intel Xeon).", "rev-vdW-DF2 single point on a slab, with a search for lower electronic states, 3 runs (64 to 74 atoms): 61 to 458 s each on 16 vCPUs (AMD EPYC, Intel Xeon).", "r²SCAN+rVV10 single point on a slab, with a search for lower electronic states, 2 runs (64 to 74 atoms): 156 to 251 s each on 16 vCPUs (AMD EPYC, Intel Xeon).", "optB88-vdW single point on a slab, with a search for lower electronic states, 2 runs (64 to 74 atoms): 51 to 54 s each on 16 vCPUs (AMD EPYC).", "RPBE single point on a slab, with a search for lower electronic states, 2 runs (64 to 74 atoms): 42 to 97 s each on 16 vCPUs (AMD EPYC, Intel Xeon).", "rev-vdW-DF2 force constants of an adsorbate by finite differences in the DFT code, 2 runs (74 atoms): 403 to 434 s each on 16 vCPUs (AMD EPYC)."]}